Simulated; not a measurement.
{"formula": "Li2TeS3", "space_group": "P2_1/c", "property": "band gap under pressure", "method": {"name": "r²SCAN, from cells of slightly less and more volume with the shape and atoms relaxed, at 0 K", "program": "dft", "known_error": "In our tests of r²SCAN on nine mostly stiff crystals without moments, the gap's dE/d ln V was on average 1.0 eV from the measured one and its dE/dP 7 meV per GPa, though a soft crystal's error per GPa can be many times that."}, "notes": ["The slopes leave out spin–orbit coupling, which can change them.", "The remaining notes are on the crystal's structure and ground state.", "The gap in r²SCAN is typically 20 to 30% too narrow, by our tests."], "structure": {"cell": {"a": 5.434, "b": 11.554, "c": 7.893, "beta": 91.65}, "sites": [["Li", "4e", 0.2357, 0.0862, 0.37], ["Li", "4e", 0.258, 0.7273, 0.3548], ["Te", "4e", 0.2837, 0.0874, 0.8172], ["S", "4e", 0.2294, 0.2445, 0.6238], ["S", "4e", 0.2561, 0.5718, 0.1303], ["S", "4e", 0.2826, 0.599, 0.6368]], "relaxed_in": "r²SCAN", "starting_structure": "a calculated one from the Materials Project"}, "values": {"gap_slope_with_pressure_meV_per_GPa": -202, "gap_slope_with_log_volume_eV": 5.15, "least_direct_gap_slope_with_log_volume_eV": 5.1, "hydrostatic_bulk_modulus_GPa": 25.6}, "ground_state": {"method": "r²SCAN", "program": "dft", "energy_above_hull_meV_per_atom": 0, "band_gap_eV": 1.37, "band_gap_with_spin_orbit_eV": 1.34, "magnetic_order": "none"}, "notes_on_the_results": {"notes": ["With 2% less and more volume (steps of 0.02 in ln V), and the shape and atoms relaxed, the pressure changes by +0.54 and −0.48 GPa, which is a bulk modulus of 25.6 GPa. Each 1% of volume changes a by 0.31%, b by 0.34% and c by 0.36%, and the angles too.", "The r²SCAN gap changes by −106 meV when squeezed and by +100 meV when stretched, so dE/d ln V is 5.15 eV and dE/dP is −201.6 meV per GPa.", "The least direct gap changes by −105 meV when squeezed and by +99 meV when stretched, so its dE/d ln V is 5.10 eV and its dE/dP is −199.6 meV per GPa."]}, "run_times": {"this_property": ["r²SCAN relaxation in a fixed cell, 7 runs (24 atoms, 80 k-points): from 20 s (3 steps) to 30 s (5 steps) on 16 vCPUs (AMD EPYC), summing to 2.9 min.", "r²SCAN single point with band energies, 3 runs (24 atoms, 24 k-points, bands at 37 k-points): 7 to 10 s each on 16 vCPUs (AMD EPYC), summing to 26 s.", "Together these used 53 vCPU-minutes."]}}